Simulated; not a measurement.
{"material": "amorphous Si₀.₆La₀.₄O₁.₈ on Si", "family": "amorphous insulators on silicon, germanium and other cubic channels", "design": {"channel": "Si", "host": "Si", "guest": "La", "share": 0.4, "nitrogen": 0}, "what": "one periodic stack of amorphous Si₀.₆La₀.₄O₁.₈ and Si(001), with two interfaces", "formula": "La16O88Si112", "method": "A stack is periodic, with two abrupt interfaces on Si(001), and has no native oxide, interlayer, hydrogen or fixed charge. The insulator has just enough extra anions to take the electrons of the faces' cut bonds. The insulator was melted and quenched between the faces by the learned potential PET-MAD, with every mass set to 25 u, under restraints that keep the channel whole, its back bonds free of anions, the anions apart and the film unpolarised. Then r²SCAN relaxed it for up to about eight steps at one k-point, with the channel's inner planes held, and lined up the two sides by the potentials at their atoms. The insulator's edges are medians over 6 cells of the glass alone, which PET-MAD quenched and r²SCAN relaxed. They are from PBE0 with 1/ε∞ of exact exchange, in one snapshot of PET-MAD's zero-point and 300 K vibrations. The channel's edges are HSE06's at r²SCAN's lattice, with the valence edge raised as spin–orbit coupling raises r²SCAN's. The code is our DFT code, but for the channel's lattice and spin–orbit shift and the glass's ε∞, which are VASP's.", "check_against_measurements": {"summary": "This method failed its check, against internal photoemission from one group on 12 channels and photoemission from seven groups on silicon. Between channels, a change in the insulator's conduction edge over the channel's valence edge was 0.68 eV off (root mean square), where 0.5 was allowed and predicting no change gives 0.70. A change of insulator was 0.69 eV off for electrons, against 0.64, and 0.87 for holes, against 0.92. Without silica, both were about twice as far off as predicting no change. Against internal photoemission, the conduction edges of insulators other than silica lay 0.5 eV too low on silicon, on average, and 0.5 eV too high on germanium. Barriers for holes were 0.7 eV too high on average, and Al₂O₃'s and HfO₂'s on silicon 0.9 to 2.3 eV too high. Nine of the alloy channels weren't compared, SiGe among them. The channel's gap, which the barrier for electrons subtracts, is unchecked, as are the density, the permittivity and the bonds.", "properties": {}}, "caveats": ["The potential feels no long-range field, and it sets where the ions near the interface end up, and so the interface's dipole. Melting eight pairs again in r²SCAN moved their mean barriers by up to 0.7 eV, and the standard errors leave that out.", "A stack has a gap if r²SCAN gives it over 0.3 eV at its one k-point. The others are averaged in, and the mean is unsound if they are the majority.", "By our own rule, a cell is partly crystallised if its cations' strongest Bragg peak is over half a perfect crystal's. Glassy ones have 0.15 to 0.4 of it, and some lie between.", "The hybrid's gaps of these glasses can miss those of real films by about 2 eV either way. Silica's is 9.9 eV against a measured 8.9 (Afanas'ev and Stesmans, 2000)."], "against_photoemission": "This very pair wasn't compared. In the check's Si₀.₆Hf₀.₄O₂ on Si, the insulator's conduction edge over the channel's valence edge is 0.28 eV above one group's measured value, and the barrier for holes is 1.22 eV above one group's measured value. In the check's SiO₂ on Si, the insulator's conduction edge over the channel's valence edge is 0.11 eV below the median of 3 series of measurements (whose values span 0.2 eV), and the barrier for holes is 1.13 eV above the median of 5 series of measurements (whose values span 0.5 eV). This design may miss by another amount.", "this_stack": {"electron_barrier_ev": 3.324, "hole_barrier_ev": 2.913, "r2scan_gap_at_one_k_point_ev": 0.414}, "mean_of_all_stacks": {"electron_barrier_ev": 2.479, "hole_barrier_ev": 3.758, "percent_with_a_gap": 90.0}, "partly_crystallised": false, "strongest_bragg_peak_of_the_cations": 0.211, "mean_atom_of_the_channel_faces": {"bonds_to_insulator_anions": 1.875, "bonds_to_insulator_cations": 0.0, "bonds_along_the_face": 0.125, "share_with_under_four_bonds": 0.0}, "largest_force_left_ev_angstrom": 0.11, "quench_ps": 13.8, "structure_from_learned_potential": {"lattice_angstrom": [[10.88, 0.0, 0.0], [0.0, 10.88, 0.0], [0.0, 0.0, 31.07]], "sites_fractional": [["Si", 0.0303, 0.0151, 0.4338], ["Si", 0.2258, 0.2351, 0.4389], ["Si", 0.055, 0.5397, 0.4401], ["Si", 0.2193, 0.7071, 0.4337], ["Si", 0.5246, 0.0236, 0.4365], ["Si", 0.736, 0.2319, 0.4342], ["Si", 0.5555, 0.5086, 0.4444], ["Si", 0.7336, 0.7425, 0.4345], ["Si", 0.1275, 0.3797, 0.3932], ["Si", 0.3747, 0.1295, 0.3956], ["Si", 0.134, 0.8685, 0.3915], ["Si", 0.384, 0.6073, 0.3991], ["Si", 0.6347, 0.3756, 0.3913], ["Si", 0.8823, 0.1237, 0.3933], ["Si", 0.6221, 0.8777, 0.3909], ["Si", 0.8879, 0.6292, 0.3974], ["Si", 0.0007, 0.2546, 0.35], ["Si", 0.2559, 0.002, 0.3502], ["Si", 0.0, 0.752, 0.3495], ["Si", 0.2563, 0.4984, 0.3504], ["Si", 0.4988, 0.2531, 0.3506], ["Si", 0.7528, 0.001, 0.3496], ["Si", 0.4952, 0.7451, 0.3516], ["Si", 0.7601, 0.5061, 0.3509], ["Si", 0.125, 0.125, 0.3064], ["Si", 0.375, 0.375, 0.3064], ["Si", 0.125, 0.625, 0.3064], ["Si", 0.375, 0.875, 0.3064], ["Si", 0.625, 0.125, 0.3064], ["Si", 0.875, 0.375, 0.3064], ["Si", 0.625, 0.625, 0.3064], ["Si", 0.875, 0.875, 0.3064], ["Si", 0.0, 0.0, 0.2626], ["Si", 0.25, 0.25, 0.2626], ["Si", 0.0, 0.5, 0.2626], ["Si", 0.25, 0.75, 0.2626], ["Si", 0.5, 0.0, 0.2626], ["Si", 0.75, 0.25, 0.2626], ["Si", 0.5, 0.5, 0.2626], ["Si", 0.75, 0.75, 0.2626], ["Si", 0.125, 0.375, 0.2189], ["Si", 0.375, 0.125, 0.2189], ["Si", 0.125, 0.875, 0.2189], ["Si", 0.375, 0.625, 0.2189], ["Si", 0.625, 0.375, 0.2189], ["Si", 0.875, 0.125, 0.2189], ["Si", 0.625, 0.875, 0.2189], ["Si", 0.875, 0.625, 0.2189], ["Si", 0.0, 0.25, 0.1751], ["Si", 0.25, 0.0, 0.1751], ["Si", 0.0, 0.75, 0.1751], ["Si", 0.25, 0.5, 0.1751], ["Si", 0.5, 0.25, 0.1751], ["Si", 0.75, 0.0, 0.1751], ["Si", 0.5, 0.75, 0.1751], ["Si", 0.75, 0.5, 0.1751], ["Si", 0.125, 0.125, 0.1313], ["Si", 0.375, 0.375, 0.1313], ["Si", 0.125, 0.625, 0.1313], ["Si", 0.375, 0.875, 0.1313], ["Si", 0.625, 0.125, 0.1313], ["Si", 0.875, 0.375, 0.1313], ["Si", 0.625, 0.625, 0.1313], ["Si", 0.875, 0.875, 0.1313], ["Si", 0.005, 0.9925, 0.0879], ["Si", 0.2477, 0.2531, 0.0864], ["Si", 0.0024, 0.4925, 0.0847], ["Si", 0.2516, 0.7501, 0.0876], ["Si", 0.5039, 0.9932, 0.0871], ["Si", 0.7511, 0.2532, 0.0879], ["Si", 0.4991, 0.4973, 0.088], ["Si", 0.7532, 0.7488, 0.0862], ["Si", 0.1318, 0.3734, 0.0364], ["Si", 0.3746, 0.1211, 0.047], ["Si", 0.1283, 0.8686, 0.0411], ["Si", 0.3724, 0.6202, 0.0451], ["Si", 0.6214, 0.374, 0.0433], ["Si", 0.8804, 0.1224, 0.0479], ["Si", 0.6299, 0.8712, 0.0403], ["Si", 0.8733, 0.6177, 0.0421], ["Si", 0.0251, 0.211, 0.0008], ["Si", 0.2466, 0.0117, 0.0004], ["Si", 0.0179, 0.7213, 0.9995], ["Si", 0.239, 0.5282, 0.9932], ["Si", 0.5113, 0.2262, 0.0034], ["Si", 0.7334, 0.0311, 0.0028], ["Si", 0.5161, 0.7213, 0.0022], ["Si", 0.7213, 0.5185, 0.9991], ["Si", 0.5618, 0.3915, 0.7546], ["O", 0.1595, 0.3218, 0.6645], ["O", 0.2882, 0.4521, 0.5614], ["Si", 0.9417, 0.5165, 0.8559], ["O", 0.5725, 0.0067, 0.7432], ["O", 0.4238, 0.3681, 0.6627], ["O", 0.1068, 0.0307, 0.8223], ["O", 0.6312, 0.1292, 0.4439], ["O", 0.5319, 0.5985, 0.674], ["Si", 0.9894, 0.0955, 0.6163], ["O", 0.4428, 0.7622, 0.9583], ["O", 0.9514, 0.8243, 0.7974], ["Si", 0.9135, 0.7777, 0.9063], ["Si", 0.127, 0.5895, 0.7188], ["Si", 0.2155, 0.5772, 0.5794], ["Si", 0.5463, 0.4549, 0.6664], ["O", 0.7261, 0.244, 0.9165], ["O", 0.4248, 0.4561, 0.758], ["O", 0.5091, 0.0961, 0.8194], ["La", 0.4706, 0.2392, 0.8889], ["La", 0.1649, 0.798, 0.8264], ["O", 0.6175, 0.1225, 0.994], ["Si", 0.4206, 0.0163, 0.6388], ["O", 0.5877, 0.6939, 0.8666], ["O", 0.0829, 0.5584, 0.6699], ["O", 0.3079, 0.6198, 0.8142], ["O", 0.637, 0.6332, 0.4471], ["O", 0.801, 0.7542, 0.735], ["O", 0.2592, 0.3024, 0.4822], ["O", 0.6175, 0.6211, 0.9847], ["O", 0.2377, 0.936, 0.5315], ["O", 0.064, 0.0656, 0.661], ["O", 0.7912, 0.0003, 0.5289], ["La", 0.1271, 0.0612, 0.9011], ["O", 0.0873, 0.4472, 0.7348], ["O", 0.4329, 0.7954, 0.5444], ["O", 0.2702, 0.6211, 0.7302], ["O", 0.3288, 0.3904, 0.8613], ["O", 0.7707, 0.8148, 0.4776], ["Si", 0.871, 0.893, 0.5082], ["O", 0.1236, 0.1251, 0.4485], ["O", 0.3064, 0.7996, 0.8911], ["O", 0.1344, 0.1085, 0.9833], ["O", 0.5764, 0.4437, 0.492], ["O", 0.1238, 0.624, 0.9843], ["O", 0.8445, 0.0661, 0.6256], ["O", 0.0496, 0.6997, 0.7397], ["La", 0.7573, 0.8787, 0.6576], ["O", 0.9522, 0.7755, 0.9568], ["Si", 0.1235, 0.1543, 0.791], ["La", 0.8671, 0.3512, 0.7632], ["O", 0.3759, 0.0887, 0.6813], ["La", 0.3027, 0.2624, 0.7143], ["O", 0.2888, 0.776, 0.4729], ["O", 0.255, 0.1704, 0.5652], ["O", 0.3103, 0.5078, 0.9491], ["O", 0.9282, 0.6435, 0.8832], ["O", 0.1117, 0.1315, 0.737], ["Si", 0.3752, 0.5975, 0.7685], ["O", 0.291, 0.1243, 0.7833], ["O", 0.0744, 0.5246, 0.5811], ["O", 0.3161, 0.9695, 0.9537], ["Si", 0.9379, 0.7982, 0.7465], ["Si", 0.1826, 0.3561, 0.855], ["O", 0.8477, 0.4152, 0.8768], ["O", 0.4909, 0.6893, 0.763], ["La", 0.4042, 0.882, 0.7277], ["O", 0.0102, 0.8669, 0.8819], ["O", 0.7832, 0.4333, 0.5497], ["La", 0.8912, 0.6441, 0.5816], ["Si", 0.5898, 0.121, 0.7745], ["La", 0.8669, 0.0181, 0.82], ["Si", 0.6878, 0.364, 0.5178], ["O", 0.4867, 0.9722, 0.4818], ["O", 0.9097, 0.1075, 0.8863], ["O", 0.7717, 0.3002, 0.4791], ["O", 0.6604, 0.4466, 0.7871], ["O", 0.5955, 0.4261, 0.8909], ["O", 0.9348, 0.7928, 0.5376], ["O", 0.1478, 0.2591, 0.8916], ["Si", 0.2962, 0.7995, 0.5246], ["O", 0.8004, 0.033, 0.9553], ["O", 0.0867, 0.4753, 0.8575], ["O", 0.4875, 0.8891, 0.6554], ["O", 0.6144, 0.4257, 0.6209], ["O", 0.7287, 0.1628, 0.7841], ["O", 0.3018, 0.9709, 0.6106], ["Si", 0.8431, 0.155, 0.9286], ["O", 0.0281, 0.4811, 0.4859], ["O", 0.9727, 0.9491, 0.4749], ["O", 0.96, 0.9317, 0.7215], ["O", 0.9699, 0.1948, 0.7931], ["La", 0.4088, 0.5796, 0.8884], ["O", 0.9825, 0.236, 0.5965], ["Si", 0.0888, 0.006, 0.7076], ["O", 0.6684, 0.8092, 0.5932], ["La", 0.5931, 0.9658, 0.5462], ["O", 0.328, 0.0742, 0.8687], ["O", 0.6201, 0.2614, 0.5478], ["O", 0.9116, 0.3664, 0.6811], ["La", 0.7771, 0.2846, 0.6106], ["O", 0.8943, 0.5347, 0.807], ["O", 0.6285, 0.3996, 0.7074], ["La", 0.6945, 0.6727, 0.7947], ["Si", 0.3641, 0.0437, 0.8193], ["O", 0.769, 0.4615, 0.9537], ["O", 0.9445, 0.2332, 0.9567], ["O", 0.7687, 0.818, 0.9057], ["La", 0.4242, 0.301, 0.5864], ["O", 0.5109, 0.0965, 0.6078], ["O", 0.5304, 0.9123, 0.9027], ["O", 0.6869, 0.8833, 0.8315], ["O", 0.3465, 0.9021, 0.8051], ["La", 0.1072, 0.341, 0.5376], ["Si", 0.6404, 0.83, 0.8775], ["Si", 0.2161, 0.0275, 0.5719], ["O", 0.2115, 0.6878, 0.543], ["La", 0.4849, 0.7018, 0.6113], ["O", 0.4498, 0.2629, 0.9585], ["Si", 0.0533, 0.4101, 0.6804], ["Si", 0.3972, 0.8677, 0.9243], ["O", 0.8871, 0.7487, 0.6411], ["Si", 0.7308, 0.3958, 0.9087], ["O", 0.2904, 0.6312, 0.6189], ["O", 0.1676, 0.2952, 0.807], ["O", 0.0687, 0.0174, 0.5813], ["O", 0.5193, 0.2478, 0.757], ["O", 0.198, 0.9119, 0.7159]]}, "structure_after_r2scan": {"lattice_angstrom": [[10.88, 0.0, 0.0], [0.0, 10.88, 0.0], [0.0, 0.0, 31.07]], "sites_fractional": [["Si", 0.0273, 0.0119, 0.4373], ["Si", 0.2243, 0.2326, 0.4406], ["Si", 0.0562, 0.5401, 0.4413], ["Si", 0.2175, 0.706, 0.4345], ["Si", 0.5214, 0.0232, 0.4369], ["Si", 0.7325, 0.2296, 0.4355], ["Si", 0.5541, 0.5097, 0.4442], ["Si", 0.7339, 0.7414, 0.4351], ["Si", 0.1259, 0.3793, 0.3925], ["Si", 0.3725, 0.1297, 0.3942], ["Si", 0.13, 0.8673, 0.3931], ["Si", 0.3824, 0.6084, 0.3997], ["Si", 0.6334, 0.3744, 0.3918], ["Si", 0.8806, 0.1212, 0.3954], ["Si", 0.6219, 0.8773, 0.3905], ["Si", 0.8875, 0.625, 0.3964], ["Si", 0.999, 0.2513, 0.3511], ["Si", 0.252, 0.9993, 0.351], ["Si", 0.9993, 0.7516, 0.3497], ["Si", 0.2564, 0.4983, 0.3506], ["Si", 0.4987, 0.253, 0.3505], ["Si", 0.7529, 0.0015, 0.3501], ["Si", 0.4946, 0.744, 0.3522], ["Si", 0.7579, 0.5042, 0.3512], ["Si", 0.125, 0.125, 0.3064], ["Si", 0.375, 0.375, 0.3064], ["Si", 0.125, 0.625, 0.3064], ["Si", 0.375, 0.875, 0.3064], ["Si", 0.625, 0.125, 0.3064], ["Si", 0.875, 0.375, 0.3064], ["Si", 0.625, 0.625, 0.3064], ["Si", 0.875, 0.875, 0.3064], ["Si", 0.0, 0.0, 0.2626], ["Si", 0.25, 0.25, 0.2626], ["Si", 0.0, 0.5, 0.2626], ["Si", 0.25, 0.75, 0.2626], ["Si", 0.5, 0.0, 0.2626], ["Si", 0.75, 0.25, 0.2626], ["Si", 0.5, 0.5, 0.2626], ["Si", 0.75, 0.75, 0.2626], ["Si", 0.125, 0.375, 0.2189], ["Si", 0.375, 0.125, 0.2189], ["Si", 0.125, 0.875, 0.2189], ["Si", 0.375, 0.625, 0.2189], ["Si", 0.625, 0.375, 0.2189], ["Si", 0.875, 0.125, 0.2189], ["Si", 0.625, 0.875, 0.2189], ["Si", 0.875, 0.625, 0.2189], ["Si", 0.0, 0.25, 0.1751], ["Si", 0.25, 0.0, 0.1751], ["Si", 0.0, 0.75, 0.1751], ["Si", 0.25, 0.5, 0.1751], ["Si", 0.5, 0.25, 0.1751], ["Si", 0.75, 0.0, 0.1751], ["Si", 0.5, 0.75, 0.1751], ["Si", 0.75, 0.5, 0.1751], ["Si", 0.125, 0.125, 0.1313], ["Si", 0.375, 0.375, 0.1313], ["Si", 0.125, 0.625, 0.1313], ["Si", 0.375, 0.875, 0.1313], ["Si", 0.625, 0.125, 0.1313], ["Si", 0.875, 0.375, 0.1313], ["Si", 0.625, 0.625, 0.1313], ["Si", 0.875, 0.875, 0.1313], ["Si", 0.0018, 0.9955, 0.0883], ["Si", 0.2428, 0.2575, 0.0876], ["Si", 0.9998, 0.4963, 0.0854], ["Si", 0.2476, 0.7531, 0.0878], ["Si", 0.5013, 0.9962, 0.0883], ["Si", 0.7471, 0.2572, 0.0884], ["Si", 0.4958, 0.5012, 0.0883], ["Si", 0.7498, 0.7523, 0.0867], ["Si", 0.1277, 0.3794, 0.0369], ["Si", 0.3688, 0.124, 0.0501], ["Si", 0.1225, 0.8717, 0.0414], ["Si", 0.3666, 0.6233, 0.0454], ["Si", 0.6184, 0.3792, 0.0437], ["Si", 0.8741, 0.1252, 0.0492], ["Si", 0.6255, 0.8765, 0.0411], ["Si", 0.8703, 0.6225, 0.0431], ["Si", 0.016, 0.2187, 0.0034], ["Si", 0.2376, 0.0208, 0.0035], ["Si", 0.0125, 0.7253, 0.9995], ["Si", 0.2344, 0.5327, 0.993], ["Si", 0.5022, 0.2309, 0.0069], ["Si", 0.7253, 0.0388, 0.004], ["Si", 0.5071, 0.7304, 0.0038], ["Si", 0.7151, 0.5292, 0.0007], ["Si", 0.5274, 0.4284, 0.759], ["O", 0.1337, 0.3404, 0.6675], ["O", 0.2796, 0.4564, 0.5634], ["Si", 0.9116, 0.5427, 0.8543], ["O", 0.5504, 0.048, 0.7518], ["O", 0.4114, 0.3879, 0.6646], ["O", 0.081, 0.0644, 0.8251], ["O", 0.6265, 0.128, 0.4455], ["O", 0.5387, 0.6091, 0.6642], ["Si", 0.9924, 0.0963, 0.6186], ["O", 0.4325, 0.7737, 0.9603], ["O", 0.9361, 0.8547, 0.7978], ["Si", 0.8969, 0.7981, 0.9083], ["Si", 0.0859, 0.6114, 0.7164], ["Si", 0.2038, 0.579, 0.5812], ["Si", 0.5414, 0.4634, 0.6668], ["O", 0.712, 0.267, 0.9223], ["O", 0.3892, 0.4889, 0.7571], ["O", 0.4859, 0.1371, 0.8278], ["La", 0.4242, 0.2805, 0.8944], ["La", 0.1437, 0.8327, 0.8274], ["O", 0.6076, 0.1279, 0.9967], ["Si", 0.4177, 0.0376, 0.6442], ["O", 0.5708, 0.7201, 0.8679], ["O", 0.0464, 0.5725, 0.6675], ["O", 0.2758, 0.6576, 0.8122], ["O", 0.6365, 0.6342, 0.448], ["O", 0.768, 0.7979, 0.7388], ["O", 0.2575, 0.3016, 0.4834], ["O", 0.6099, 0.6308, 0.9877], ["O", 0.2391, 0.9392, 0.5336], ["O", 0.0677, 0.0746, 0.6636], ["O", 0.7769, 0.0037, 0.5278], ["La", 0.101, 0.0943, 0.9036], ["O", 0.0445, 0.4709, 0.7343], ["O", 0.4274, 0.7926, 0.5452], ["O", 0.2285, 0.6416, 0.7285], ["O", 0.3016, 0.4329, 0.8583], ["O", 0.777, 0.8136, 0.4769], ["Si", 0.8638, 0.8959, 0.5109], ["O", 0.1226, 0.1234, 0.4494], ["O", 0.2922, 0.816, 0.8949], ["O", 0.1258, 0.1175, 0.9868], ["O", 0.5733, 0.4447, 0.4918], ["O", 0.1192, 0.6292, 0.984], ["O", 0.8479, 0.0663, 0.628], ["O", 0.0051, 0.721, 0.7349], ["La", 0.7356, 0.8917, 0.6591], ["O", 0.9399, 0.7806, 0.9583], ["Si", 0.0985, 0.1835, 0.7921], ["La", 0.8321, 0.3801, 0.763], ["O", 0.3521, 0.1123, 0.6826], ["La", 0.2803, 0.2914, 0.7155], ["O", 0.2801, 0.7762, 0.4745], ["O", 0.2568, 0.1715, 0.5689], ["O", 0.3055, 0.5115, 0.9488], ["O", 0.9061, 0.6684, 0.8823], ["O", 0.0911, 0.1559, 0.739], ["Si", 0.3368, 0.63, 0.7656], ["O", 0.2724, 0.1445, 0.786], ["O", 0.0632, 0.5253, 0.5808], ["O", 0.3056, 0.9835, 0.9571], ["Si", 0.9105, 0.8292, 0.7475], ["Si", 0.1586, 0.3884, 0.8529], ["O", 0.8209, 0.4392, 0.8758], ["O", 0.453, 0.7214, 0.7586], ["La", 0.3812, 0.9296, 0.7359], ["O", 0.9933, 0.8917, 0.886], ["O", 0.7751, 0.4335, 0.5505], ["La", 0.877, 0.6414, 0.5866], ["Si", 0.5633, 0.1637, 0.7823], ["La", 0.8436, 0.0495, 0.8194], ["Si", 0.6823, 0.3639, 0.518], ["O", 0.4736, 0.97, 0.4806], ["O", 0.8863, 0.1333, 0.8861], ["O", 0.7678, 0.2988, 0.4801], ["O", 0.6166, 0.4889, 0.7933], ["O", 0.573, 0.4469, 0.8971], ["O", 0.9162, 0.7991, 0.5442], ["O", 0.1366, 0.2923, 0.8913], ["Si", 0.291, 0.7999, 0.5259], ["O", 0.7897, 0.0489, 0.9563], ["O", 0.056, 0.5001, 0.8546], ["O", 0.4829, 0.9182, 0.667], ["O", 0.6147, 0.4025, 0.6268], ["O", 0.7022, 0.2071, 0.7911], ["O", 0.3138, 0.9711, 0.6122], ["Si", 0.8266, 0.1743, 0.9304], ["O", 0.0264, 0.4781, 0.4861], ["O", 0.9744, 0.9524, 0.4805], ["O", 0.9336, 0.9623, 0.7223], ["O", 0.9465, 0.2282, 0.793], ["La", 0.3887, 0.611, 0.8877], ["O", 0.9849, 0.2333, 0.5966], ["Si", 0.0701, 0.0265, 0.7123], ["O", 0.6338, 0.84, 0.5974], ["La", 0.5777, 0.9785, 0.547], ["O", 0.3017, 0.1021, 0.874], ["O", 0.6107, 0.2615, 0.547], ["O", 0.8827, 0.3748, 0.6787], ["La", 0.7733, 0.2751, 0.6099], ["O", 0.8594, 0.5639, 0.8062], ["O", 0.6075, 0.429, 0.7142], ["La", 0.6594, 0.7059, 0.7948], ["Si", 0.3445, 0.0753, 0.8251], ["O", 0.7639, 0.4819, 0.9543], ["O", 0.94, 0.2396, 0.9578], ["O", 0.7516, 0.8373, 0.9101], ["La", 0.424, 0.3119, 0.5885], ["O", 0.5118, 0.1137, 0.6139], ["O", 0.5157, 0.9324, 0.907], ["O", 0.671, 0.9129, 0.836], ["O", 0.3363, 0.9314, 0.8132], ["La", 0.104, 0.3409, 0.5399], ["Si", 0.6258, 0.8543, 0.881], ["Si", 0.2196, 0.0283, 0.5747], ["O", 0.2046, 0.6923, 0.5459], ["La", 0.4422, 0.7427, 0.6196], ["O", 0.4297, 0.2674, 0.9643], ["Si", 0.0219, 0.4251, 0.6805], ["Si", 0.3843, 0.8836, 0.9277], ["O", 0.8513, 0.7431, 0.6452], ["Si", 0.7122, 0.4162, 0.9107], ["O", 0.2672, 0.6302, 0.6236], ["O", 0.1497, 0.3224, 0.8057], ["O", 0.0742, 0.0131, 0.5858], ["O", 0.4877, 0.2848, 0.7639], ["O", 0.1693, 0.929, 0.7289]]}, "definitions": "The barrier for holes is the channel's valence edge less the insulator's, and that for electrons is the insulator's conduction edge less the channel's. By our own rule, the glass's valence edge passes over one filled level for every 20 anions, which in oxides usually puts it 0.2 to 0.7 eV under the highest, and with nitrogen can put it further. Its conduction edge passes over up to as many empty levels that are spread over fewer than ten atoms.", "run_times": ["r²SCAN and HSE06 on the channel's crystal in our DFT code (8 atoms): 26 s on 16 vCPUs (Intel Xeon).", "melt, quench and vibrations of the glass with PET-MAD, 6 runs (112 atoms): 1,949 to 2,708 s each on 4 vCPUs (AMD EPYC).", "r²SCAN relaxation of the glass in our DFT code, 6 runs (112 atoms): 209 to 543 s each on 16 vCPUs (AMD EPYC).", "levels of the glass in our DFT code, once with HSE06 and twice with dielectric-dependent PBE0, 6 runs (112 atoms): 307 to 638 s each on 16 vCPUs (AMD EPYC).", "melt and quench of the insulator on the channel with PET-MAD, 10 runs (216 atoms): 477 to 1,360 s each on 16 vCPUs (AMD EPYC, Intel Xeon).", "r²SCAN relaxation of the stack in our DFT code, 10 runs (216 atoms): 111 to 256 s each on 16 vCPUs (AMD EPYC, Intel Xeon)."]}